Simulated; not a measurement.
{"formula": "Mn(SO4)2", "space_group": "C2/m", "property": "electronic permittivity and Born charges", "method": {"name": "HSE06 perturbation theory, with the ions held, on the structure from r²SCAN+U+rVV10 (U = 1.7 eV on Mn), in its magnetic order", "program": "dft", "known_error": "In our tests of HSE06 on 15 magnetic insulators, beside four in which it gave no value or didn't finish, the electronic permittivity was typically 6% from the measured one, and no crystal's mean error was much over 10%, except in two compounds of Eu, whose values were 20 and 51% too high, but no tested crystal was made of layers or chains."}, "notes": ["The indices and the reflectance, at normal incidence, hold well below the gap and above the vibrations, and the polarisability is by Clausius and Mossotti's relation. A single permittivity is a mean over directions, and the single index and the reflectance follow from the mean electronic permittivity. The principal indices are listed lowest first, and the birefringence is their spread.", "Tensors have x along a and y in the plane of a and b, and a Born tensor is that of the atom at its site's listed position, with a row for each direction of the field. An element's sites are numbered in the structure's order.", "The structure's stability wasn't tested in HSE06.", "The remaining notes are on the crystal's structure and ground state.", "In our tests on oxides, the gap in r²SCAN with a U missed measured ones by 0.5 eV on average, and was about as often too wide as too narrow.", "r²SCAN+U+rVV10 can choose the wrong magnetic order, or give one to a crystal that really has none."], "caution": "The crystal's structure or ground state is in some doubt; see the notes after the results.", "structure": {"cell": {"a": 9.196, "b": 6.656, "c": 4.486, "beta": 98.91}, "sites": [["Mn", "2a", 0, 0, 0], ["S", "4i", 0.1954, 0, 0.6547], ["O", "4i", 0.1641, 0, 0.3171], ["O", "4i", 0.3498, 0, 0.7463], ["O", "8j", 0.1126, 0.1724, 0.777]], "relaxed_in": "r²SCAN+U+rVV10 (U = 1.7 eV on Mn)", "starting_structure": "a calculated one from the Alexandria database"}, "values": {"electronic_permittivity": 3.41, "refractive_index": 1.85, "principal_refractive_indices": [1.493, 1.856, 2.134], "birefringence": 0.641, "reflectance_below_the_gap": 0.088, "electronic_polarisability_Å3_per_formula_unit": 14.4, "electronic_permittivity_tensor": [[3.53, 0, -0.3], [0, 2.23, 0], [-0.3, 0, 4.47]], "born_charges_e": [{"site": "Mn", "mean": 3.67, "tensor": [[3.56, 0, -0.83], [0, 1.69, 0], [-0.23, 0, 5.75]]}, {"site": "S", "mean": 3.84, "tensor": [[3.74, 0, -0.41], [0, 1.71, 0], [-2.29, 0, 6.07]]}, {"site": "O1", "mean": -1.85, "tensor": [[-0.88, 0, -0.48], [0, -0.49, 0], [-0.41, 0, -4.19]]}, {"site": "O2", "mean": -1.14, "tensor": [[-1.52, 0, -0.24], [0, -0.63, 0], [0.18, 0, -1.29]]}, {"site": "O3", "mean": -1.34, "tensor": [[-1.56, -0.16, 0.77], [-0.07, -0.72, 0.03], [1.31, -0.01, -1.73]]}]}, "ground_state": {"method": "r²SCAN+U+rVV10", "program": "dft", "energy_above_hull_meV_per_atom": 63, "magnetic_order": "antiferromagnetic"}, "notes_on_the_results": {"notes": ["The remaining notes are on the crystal's structure and ground state.", "The crystal's relaxation moved far from the starting structure."]}, "run_times": {"this_property": ["HSE06 single point (22 atoms, 18 k-points, spin-polarised): 11 s on 16 vCPUs (AMD EPYC).", "HSE06 DFPT permittivity and Born charges with their ground state (22 atoms, 18 k-points, further k-points of its own for the field's response, spin-polarised): 3.7 min on 32 vCPUs (AMD EPYC).", "Together these used 2.0 vCPU-hours."]}}